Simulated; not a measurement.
{"material": "amorphous ZrO₂", "defect": "interstitial Co", "method": "These results are calculated by density functional theory, in the hybrid HSE06 unless a key names another functional. The film is modelled by 6 periodic cells, with no surface, which were chosen from 12 for a low energy and a wide gap. First the learned potential PET-MAD-S 1.6 quenched them from the melt at about 70 K/ps, with springs to keep hot anions from pairing. r²SCAN then aged each by keeping whichever of over 100 local disturbances lowered it, and r²SCAN+rVV10 relaxed it to zero stress. Plain r²SCAN then relaxed its atoms once more. Each site is a random hollow of a cell. The film only relaxes about the defect, and isn't melted or annealed with it, so an impurity that was there during growth may be bonded otherwise. The search can move the defect by a bond or more, and to another place at each charge. Our plane-wave PAW DFT code relaxed each charge at fixed volume and spin, first in r²SCAN (500 eV) from distorted starts and from the neighbouring charges' structures, and then in HSE06 (450 eV) from the best of those, at Γ. Spin–orbit coupling and zero-point motion are left out. Charged cells have Kumagai and Oba's correction, and vertical levels that of Gake et al., both in our own code, with the film's dielectric constants from perturbation theory in r²SCAN, at Γ in one to three of its cells.", "known_error": "In our tests, mostly on vacancies, H and main-group guests in oxides and nitrides, a site's thermodynamic level in HSE06 moved by 0.05 eV in VASP at the same structures (root mean square), by 0.2 in a cell four times as large, and by 0.2 with 60% more starts, which moved a mean of six sites by 0.1. Most hardly moved, and a few by 1 eV or more. Those starts moved HSE06's vertical levels by 0.4 eV, and formation energies in both HSE06 and r²SCAN by 0.2, apart from two sites in Si₃N₄. Where we compared them, HSE06's gaps of such cells lay from about 1.5 eV under measured ones (SiO₂ and AlN) to about 1 over (Nb₂O₅), so whether a level near an edge is in a real film's gap isn't settled.", "check_against_measurements": "In HSE06, eleven vertical levels in amorphous oxides were 0.9 eV from measured absorption, photoemission and detrapping energies (root mean square), which misses our bar of 0.6, though an absorption also has the attraction that these leave out. The error in a change was 1.2 eV, against 2.1 for predicting none. HSE06's thermodynamic levels in two silicate glasses failed against redox potentials in melts: under 80% of pairs were in order, and changes were worse than predicting none. A melt compensates each charge and these cells don't, and the errors follow the defect's charge, by about 1 eV for each unit.", "definitions": "A level is the Fermi level at which two relaxed charges are equal in energy, whatever barrier lies between them. A vertical level keeps the atoms of its first charge, and has no attraction between electron and hole. Each method's edges are its own highest filled and lowest empty levels of the same cell with nothing added. They can be tail states, and they and the film's own traps can lie on the miscoordinated atoms that a fast quench leaves. U is the level at which a charge gains an electron less that at which it loses one. It is given only at sites where every carrier is on or beside the defect, and the spin on the Co changes in both steps with no bond between anions made or broken, so its mean needn't be the difference of the mean levels. A carrier counts as spread if under about half of it lies in a sphere of 15 atoms' volume. So small a cell can't hold a shallow, hydrogen-like state. A state with no unpaired electron is spin-restricted. Each method has its own state of each charge, which is the lowest that it found, except that one with a spread carrier has to be 0.7 eV lower to count, and one with a carrier trapped elsewhere 0.5 eV. Charges that weren't tried can be lower, as the film itself can trap further carriers. A bond is any contact within 0.45 Å of the covalent radii's sum that no third atom bridges at over 80°. Formation energies have the Fermi level at the method's own valence edge, and exchange atoms with fcc Co. They leave out what the glass itself gained, where undoing the defect shows a gain. If the Co held all the change, its formal valence would be the charge. An atom's spin or share is that in its Voronoi cell.", "charges_tried": ["+4", "+3", "+2", "+1", "0"], "site": "5 of 6", "place_angstrom": [4.74, 1.24, 0.35], "the_host_cells_atoms_by_number_of_bonds_in_r2scan": {"O": {"2": 2, "3": 42, "4": 27, "5": 1}, "Zr": {"5": 1, "6": 13, "7": 16, "8": 6}}, "structure_before_relaxing_made_from_the_r2scan_host": {"lattice_angstrom": [[11.204, 0.225, 0.148], [0.222, 10.818, -0.21], [0.147, -0.21, 11.094]], "positions_angstrom": {"O1": [10.89, 10.2, 6.5], "O2": [0.36, 4.47, 8.98], "O3": [2.7, 1.7, 4.26], "O4": [1.97, 10.28, 7.81], "O5": [10.08, 2.82, 10.54], "O6": [5.48, 2.83, 4.78], "O7": [5.04, 0.45, 3.21], "O8": [6.17, 8.89, 4.09], "O9": [1.92, 9.09, 10.5], "O10": [4.14, 3.15, 9.76], "O11": [0.84, 1.11, 2.37], "O12": [7.77, 1.85, 2.73], "O13": [2.63, 1.55, 0.39], "O14": [1.19, 3.8, 0.32], "O15": [4.67, 7.08, 9.78], "O16": [3.24, 2.9, 6.46], "O17": [1.28, 7.68, 4.29], "O18": [2.52, 5.21, 7.84], "O19": [7.47, 0.06, 6.06], "O20": [2.7, 5.44, 1.47], "O21": [10.28, 1.81, 4.56], "O22": [6.87, 7.38, 0.7], "O23": [0.3, 4.13, 6.04], "O24": [10.19, 2.56, 7.76], "O25": [10.8, 9.93, 1.43], "O26": [4.38, 7.54, 1.71], "O27": [7.12, 6.85, 3.22], "O28": [11.03, 7.25, 10.78], "O29": [4.79, 0.23, 5.97], "O30": [9.69, 4.94, 4.52], "O31": [9.7, 10.87, 9.05], "O32": [9.7, 5.46, 0.85], "O33": [10.07, 2.91, 2.05], "O34": [9.14, 7.84, 1.9], "O35": [2.51, 10.11, 5.38], "O36": [2.15, 5.13, 4.26], "O37": [9.0, 8.88, 10.55], "O38": [9.23, 0.97, 0.76], "O39": [6.36, 2.26, 7.9], "O40": [8.51, 8.19, 6.68], "O41": [6.8, 10.05, 9.03], "O42": [8.43, 10.26, 3.4], "O43": [9.81, 7.74, 4.38], "O44": [4.18, 0.34, 8.48], "O45": [7.2, 5.64, 5.64], "O46": [0.42, 6.78, 6.59], "O47": [3.89, 7.79, 4.62], "O48": [4.35, 9.53, 10.66], "O49": [1.83, 1.82, 8.64], "O50": [10.95, 10.18, 3.94], "O51": [1.6, 7.66, 1.62], "O52": [2.91, 10.03, 2.82], "O53": [8.48, 4.42, 7.31], "O54": [7.82, 2.66, 5.45], "O55": [4.72, 5.53, 3.45], "O56": [4.66, 5.13, 5.95], "O57": [5.74, 7.42, 6.9], "O58": [7.32, 7.23, 9.29], "O59": [0.99, 1.46, 6.32], "O60": [2.79, 7.69, 7.61], "O61": [0.53, 0.34, 10.2], "O62": [7.14, 1.96, 10.75], "O63": [0.31, 8.46, 8.47], "O64": [6.81, 9.99, 0.74], "O65": [9.6, 6.25, 8.82], "O66": [7.54, 4.67, 2.09], "O67": [2.15, 6.25, 10.26], "O68": [5.98, 4.94, 8.21], "O69": [3.77, 3.03, 2.38], "O70": [11.19, 6.23, 2.79], "O71": [7.97, 4.44, 10.28], "O72": [5.27, 4.54, 0.44], "Zr73": [6.42, 3.89, 6.37], "Zr74": [3.07, 7.94, 0.08], "Zr75": [6.74, 1.24, 4.27], "Zr76": [5.82, 5.89, 1.76], "Zr77": [6.13, 8.51, 10.31], "Zr78": [9.62, 4.12, 9.04], "Zr79": [8.42, 3.24, 0.89], "Zr80": [3.2, 1.03, 2.34], "Zr81": [0.26, 2.06, 0.53], "Zr82": [7.96, 0.06, 10.62], "Zr83": [11.11, 0.8, 8.26], "Zr84": [11.08, 8.49, 2.81], "Zr85": [0.84, 6.49, 8.65], "Zr86": [8.92, 6.85, 10.73], "Zr87": [10.99, 9.47, 10.43], "Zr88": [6.07, 3.49, 9.68], "Zr89": [9.68, 0.8, 2.75], "Zr90": [4.27, 6.28, 7.85], "Zr91": [3.67, 3.69, 4.51], "Zr92": [6.09, 0.3, 7.6], "Zr93": [0.67, 5.75, 0.69], "Zr94": [7.34, 8.83, 2.36], "Zr95": [0.93, 0.61, 4.47], "Zr96": [1.55, 3.49, 7.53], "Zr97": [9.26, 9.5, 5.44], "Zr98": [7.84, 6.55, 7.5], "Zr99": [3.29, 3.73, 0.51], "Zr100": [2.96, 0.88, 6.88], "Zr101": [2.69, -0.08, 9.9], "Zr102": [9.7, 3.31, 5.79], "Zr103": [1.42, 8.63, 6.53], "Zr104": [9.01, 5.92, 2.86], "Zr105": [5.75, 6.85, 4.9], "Zr106": [2.85, 6.77, 3.14], "Zr107": [4.32, 9.78, 4.24], "Zr108": [0.25, 5.83, 4.84], "Co109": [4.74, 1.24, 0.35]}}, "gap_in_hse06_ev": 5.26, "gap_in_r2scan_ev": 4.09, "levels": [{"charges": "+4/+3", "above_valence_edge_in_hse06_ev": 0.84, "below_conduction_edge_in_hse06_ev": 4.42, "above_valence_edge_in_r2scan_ev": 0.74}, {"charges": "+3/+2", "above_valence_edge_in_hse06_ev": 1.03, "below_conduction_edge_in_hse06_ev": 4.23, "above_valence_edge_in_r2scan_ev": 0.6}, {"charges": "+2/+1", "above_valence_edge_in_hse06_ev": 3.36, "below_conduction_edge_in_hse06_ev": 1.9, "above_valence_edge_in_r2scan_ev": 2.22}, {"charges": "+1/0", "above_valence_edge_in_hse06_ev": 4.48, "below_conduction_edge_in_hse06_ev": 0.78, "above_valence_edge_in_r2scan_ev": 3.62}], "vertical_levels": [{"from_charge": "+4", "to_charge": "+3", "above_valence_edge_in_hse06_ev": 2.08, "below_conduction_edge_in_hse06_ev": 3.18}, {"from_charge": "+3", "to_charge": "+2", "above_valence_edge_in_hse06_ev": 2.14, "below_conduction_edge_in_hse06_ev": 3.12}, {"from_charge": "+2", "to_charge": "+3", "above_valence_edge_in_hse06_ev": -0.11, "below_conduction_edge_in_hse06_ev": 5.37, "notes_on_hse06": ["Here it lies within the valence band."]}, {"from_charge": "+2", "to_charge": "+1", "above_valence_edge_in_hse06_ev": 4.35, "below_conduction_edge_in_hse06_ev": 0.91}, {"from_charge": "+1", "to_charge": "+2", "above_valence_edge_in_hse06_ev": 2.27, "below_conduction_edge_in_hse06_ev": 2.98}, {"from_charge": "0", "to_charge": "+1", "above_valence_edge_in_hse06_ev": 3.44, "below_conduction_edge_in_hse06_ev": 1.82}], "u_by_charge_in_hse06_ev": {"+3": 0.19, "+2": 2.33, "+1": 1.12}, "states_in_hse06": [{"charge": "+4", "unpaired_electrons": 3, "carriers": "on or beside the defect", "lowest_of_the_charges_tried_at_fermi_levels": "below 0.84 eV", "formation_energy_in_r2scan_ev": -4.72, "correction_included_in_hse06_ev": 1.86, "bonds_of_the_added_Co": "O at 1.63, O at 1.84, O at 1.87, O at 1.99, O at 2.02 Å", "atoms_with_most_spin": [{"atom": "Co109", "spin": 2.33}, {"atom": "O48", "spin": 0.41, "from_the_added_atom_angstrom": 1.6, "bonds": "Co at 1.63, Zr at 2.21, Zr at 2.78 Å"}, {"atom": "O64", "spin": 0.14, "from_the_added_atom_angstrom": 2.0, "bonds": "Co at 2.02, Zr at 2.13, Zr at 2.29, Zr at 2.33 Å"}], "other_minima": [{"uncorrected_energy_over_this_in_hse06_ev": 0.08, "unpaired_electrons": 5, "carriers": "some trapped elsewhere in the film"}], "unpaired_electrons_tried_in_either_method": [1, 3, 5], "starts": {"HSE06": 2, "r²SCAN": 24}, "largest_force_ev_per_angstrom": 0.029, "relaxed_positions_of_atoms_that_moved_over_0.15_angstrom": {"O1": [11.04, 10.34, 6.48], "O3": [2.72, 1.55, 4.4], "O4": [2.14, 10.51, 7.78], "O6": [5.45, 2.81, 4.93], "O7": [5.2, 0.55, 3.2], "O9": [3.64, 9.52, 10.45], "O10": [4.08, 2.56, 9.99], "O11": [0.78, 1.04, 2.56], "O12": [7.4, 1.75, 2.57], "O13": [2.27, 1.68, 0.55], "O18": [2.42, 5.35, 7.83], "O23": [0.2, 4.3, 6.16], "O26": [4.4, 7.44, 1.49], "O29": [4.95, 0.25, 5.83], "O33": [9.97, 2.78, 2.07], "O39": [6.51, 2.12, 8.01], "O40": [8.69, 8.24, 6.75], "O44": [4.26, 0.54, 8.27], "O46": [0.48, 6.99, 6.62], "O47": [3.96, 7.77, 4.48], "O48": [4.92, 11.59, 11.72], "O49": [1.68, 1.99, 8.8], "O52": [3.21, 9.91, 2.59], "O57": [5.91, 7.34, 6.88], "O59": [1.03, 1.6, 6.39], "O60": [3.2, 7.88, 7.3], "O61": [0.68, 0.19, 10.28], "O62": [6.95, 1.73, 11.09], "O63": [0.71, 8.54, 8.69], "O67": [2.04, 6.37, 10.19], "O68": [5.72, 4.71, 8.27], "O69": [3.61, 3.05, 2.5], "O71": [7.85, 4.08, 10.23], "O72": [5.11, 4.53, 0.34], "Zr75": [6.72, 1.21, 4.53], "Zr80": [2.97, 1.02, 2.39], "Zr82": [8.01, -0.01, 10.47], "Zr83": [11.23, 0.89, 8.32], "Zr85": [0.64, 6.46, 8.62], "Zr88": [5.93, 3.31, 9.7], "Zr95": [0.78, 0.62, 4.65], "Zr99": [3.18, 3.67, 0.63], "Zr100": [3.06, 0.97, 6.65], "Zr101": [2.91, 0.53, 9.81], "Zr103": [1.62, 8.76, 6.68], "Co109": [5.99, 1.07, 1.59]}}, {"charge": "+3", "unpaired_electrons": 4, "carriers": "on or beside the defect", "lowest_of_the_charges_tried_at_fermi_levels": "above 0.84 eV and below 1.03 eV", "formation_energy_in_r2scan_ev": -3.98, "correction_included_in_hse06_ev": 1.29, "bonds_of_the_added_Co": "O at 1.81, O at 1.90, O at 1.90, O at 1.90 Å", "atoms_with_most_spin": [{"atom": "Co109", "spin": 3.13}, {"atom": "O7", "spin": 0.27, "from_the_added_atom_angstrom": 1.8, "bonds": "Co at 1.81, Zr at 2.30, Zr at 2.35, Zr at 2.42 Å"}, {"atom": "O12", "spin": 0.22, "from_the_added_atom_angstrom": 1.9, "bonds": "Co at 1.90, Zr at 2.11, Zr at 2.34, Zr at 2.48 Å"}, {"atom": "O62", "spin": 0.16, "from_the_added_atom_angstrom": 1.9, "bonds": "Co at 1.90, Zr at 2.25, Zr at 2.27, Zr at 2.38 Å"}], "other_minima": [{"uncorrected_energy_over_this_in_hse06_ev": 0.07, "unpaired_electrons": 4}], "unpaired_electrons_tried_in_either_method": [0, 2, 4], "starts": {"HSE06": 2, "r²SCAN": 18}, "largest_force_ev_per_angstrom": 0.025, "relaxed_positions_of_atoms_that_moved_over_0.15_angstrom": {"O1": [11.0, 10.28, 6.4], "O3": [2.65, 1.56, 4.35], "O7": [5.13, 0.6, 3.04], "O10": [4.13, 2.8, 9.95], "O12": [7.56, 1.79, 2.73], "O13": [2.46, 1.53, 0.46], "O29": [4.89, 0.29, 5.84], "O52": [3.16, 9.91, 2.61], "O62": [6.86, 1.73, 11.17], "O68": [5.81, 4.81, 8.28], "O71": [7.89, 4.06, 10.25], "Zr75": [6.71, 1.23, 4.58], "Zr80": [2.9, 1.03, 2.4], "Zr82": [8.1, -0.01, 10.44], "Zr88": [5.96, 3.38, 9.71], "Zr95": [0.77, 0.59, 4.62], "Co109": [6.21, 1.02, 1.65]}}, {"charge": "+2", "unpaired_electrons": 3, "carriers": "on or beside the defect", "lowest_of_the_charges_tried_at_fermi_levels": "above 1.03 eV and below 3.36 eV", "formation_energy_in_r2scan_ev": -3.38, "correction_included_in_hse06_ev": 0.71, "bonds_of_the_added_Co": "O at 1.95, O at 1.97, O at 2.00, O at 2.02 Å", "atoms_with_most_spin": [{"atom": "Co109", "spin": 2.71}], "unpaired_electrons_tried_in_either_method": [1, 3], "starts": {"HSE06": 1, "r²SCAN": 16}, "largest_force_ev_per_angstrom": 0.017, "relaxed_positions_of_atoms_that_moved_over_0.15_angstrom": {"O10": [4.13, 2.9, 9.91], "O12": [7.61, 1.79, 2.76], "O52": [3.06, 9.93, 2.68], "O62": [6.93, 1.79, 11.04], "O68": [5.85, 4.83, 8.28], "O71": [7.91, 4.17, 10.26], "Zr75": [6.7, 1.24, 4.5], "Zr80": [2.97, 1.03, 2.4], "Zr82": [8.07, 0.0, 10.46], "Zr95": [0.79, 0.61, 4.59], "Co109": [6.16, 1.03, 1.61]}}, {"charge": "+1", "unpaired_electrons": 2, "carriers": "on or beside the defect", "lowest_of_the_charges_tried_at_fermi_levels": "above 3.36 eV and below 4.48 eV", "formation_energy_in_r2scan_ev": -1.17, "correction_included_in_hse06_ev": 0.27, "bonds_of_the_added_Co": "O at 2.06, O at 2.07, O at 2.07, O at 2.14 Å", "atoms_with_most_spin": [{"atom": "Co109", "spin": 1.99}], "unpaired_electrons_tried_in_either_method": [0, 2, 4], "starts": {"HSE06": 1, "r²SCAN": 18}, "largest_force_ev_per_angstrom": 0.015, "relaxed_positions_of_atoms_that_moved_over_0.15_angstrom": {"O62": [6.99, 1.86, 10.93], "O71": [7.93, 4.26, 10.26], "Co109": [6.08, 1.12, 1.51]}}, {"charge": "0", "unpaired_electrons": 3, "carriers": "on or beside the defect", "lowest_of_the_charges_tried_at_fermi_levels": "above 4.48 eV", "formation_energy_in_r2scan_ev": 2.46, "bonds_of_the_added_Co": "O at 2.11, O at 2.17, O at 2.19, O at 2.27, Zr at 2.79 Å", "atoms_with_most_spin": [{"atom": "Co109", "spin": 2.38}, {"atom": "Zr80", "spin": 0.15, "from_the_added_atom_angstrom": 2.8, "bonds": "O at 2.02, O at 2.07, O at 2.13, O at 2.16, O at 2.17, O at 2.56, Co at 2.79 Å"}], "other_minima": [{"uncorrected_energy_over_this_in_hse06_ev": 0.43, "unpaired_electrons": 1}], "unpaired_electrons_tried_in_either_method": [1, 3], "starts": {"HSE06": 3, "r²SCAN": 16}, "largest_force_ev_per_angstrom": 0.045, "relaxed_positions_of_atoms_that_moved_over_0.15_angstrom": {"O3": [2.77, 1.58, 4.34], "O52": [3.04, 10.01, 2.72], "O69": [3.56, 3.09, 2.52], "Co109": [5.92, 1.19, 1.37]}}]}